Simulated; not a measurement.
{"formula": "Mg4Pd5Ag", "space_group": "P4/mmm", "property": "electric field gradients and quadrupole couplings", "method": {"name": "r²SCAN", "program": "our DFT code", "known_error": "In our tests on 74 crystals, 83 quadrupole couplings of various elements lay typically 10% from the measured ones, and within 25% four times in five, though small ones can be far off."}, "notes": ["The gradients are for atoms at rest. Vzz is the tensor's principal value of largest size. A coupling is the size of eQVzz/h, for the isotope's tabulated quadrupole moment Q (Stone, IAEA, INDC(NDS)-0833, 2021). A site's number counts its element's sites in the structure's order."], "caution": "Some of these results are doubtful; see the notes after them.", "values": {"sites": {"Mg1": {"Vzz_1e21_V_per_m2": 0.32, "asymmetry": 0.0, "Vzz_axis": "along c", "isotope": "25Mg", "quadrupole_coupling_size_MHz": 1.55, "highest_NQR_line_MHz": 0.465}, "Mg2": {"Vzz_1e21_V_per_m2": 0.37, "asymmetry": 0.0, "Vzz_axis": "along c", "isotope": "25Mg", "quadrupole_coupling_size_MHz": 1.79, "highest_NQR_line_MHz": 0.538}, "Pd1": {"Vzz_1e21_V_per_m2": -1.53, "asymmetry": 0.0, "isotope": "105Pd", "quadrupole_coupling_size_MHz": 24.4, "highest_NQR_line_MHz": 7.33}, "Pd2": {"Vzz_1e21_V_per_m2": -2.13, "asymmetry": 0.0, "isotope": "105Pd", "quadrupole_coupling_size_MHz": 33.9, "highest_NQR_line_MHz": 10.2}, "Pd3": {"Vzz_1e21_V_per_m2": -0.45, "asymmetry": 0.0, "isotope": "105Pd", "quadrupole_coupling_size_MHz": 7.22, "highest_NQR_line_MHz": 2.17}, "Ag": {"Vzz_1e21_V_per_m2": 0.89, "asymmetry": 0.0}}}, "structure": {"cell": {"a": 3.196, "c": 15.408}, "sites": [["Mg", "2g", 0, 0, 0.0998], ["Mg", "2g", 0, 0, 0.3009], ["Pd", "1c", 0.5, 0.5, 0], ["Pd", "2h", 0.5, 0.5, 0.1987], ["Pd", "2h", 0.5, 0.5, 0.3941], ["Ag", "1b", 0, 0, 0.5]], "relaxed_in": "r²SCAN", "starting_structure": "a calculated one from the Alexandria database"}, "ground_state": {"method": "r²SCAN", "program": "our DFT code", "energy_above_hull_meV_per_atom": 13, "magnetic_order": "none"}, "notes_on_the_results": {"notes": ["At Mg1, a coarser mesh of k-points changes the gradient by 5%.", "The gradient at Pd1, Pd2 and Pd3 is what is left of large parts that cancel. In our repeats of gradients over 0.3 × 10²¹ V/m² that passed our other checks, our DFT code's and VASP's sizes differed by over a quarter at 3 of 36 sites of Pd and 12 of 55 of Pt.", "At Pd1, Pd2, Pd3 and Ag, a coarser mesh of k-points may change the gradient by up to a quarter, or by 0.04 × 10²¹ V/m² where it is small."]}, "run_times": {"this_property": ["Our DFT code, r²SCAN single point with electric field gradients (10 atoms, 2,592 k-points): 16 s on 16 vCPUs (AMD EPYC).", "Our DFT code, r²SCAN single point with electric field gradients (10 atoms, 1,176 k-points): 28 s on 4 vCPUs (AMD EPYC).", "Together these used 6.1 vCPU-minutes."]}}